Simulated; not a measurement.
{"formula": "RbPbIO6", "space_group": "P6_322", "property": "phonon spectrum", "method": {"name": "harmonic phonons by finite displacements in r²SCAN", "program": "The DFT code for the forces and phonopy 4.13 for the dynamical matrices, with our own scripts for the force constants, their interpolation and the sums", "known_error": "In our tests of r²SCAN on insulators without moments, the highest optical frequency at Γ, without any longitudinal shift, was typically 1.3% from the measured one (91 crystals) and the entropy at 298 K 1.2% (62), with nine in ten within about 6 and 4%, but one soft polar mode was 30% too low. Those tests had phonopy's usual interpolation, and not this one, which hasn't been tested against measurement. It's least sure for the softest sound waves, which it can make too stiff or too soft, and so for the displacements, above all in layers, chains or molecules."}, "notes": ["The force constants are from frozen waves at 4 distinct wavevectors, on a superlattice that is at least 10 Å across. One further wave was calculated apart, and the interpolation doesn't use it.", "The LO–TO splitting is from Born charges and ε∞ found by perturbation theory with r²SCAN.", "The optical frequencies at Γ are without the shift of the longitudinal modes.", "The sums over the modes are given whether or not the crystal survives to each temperature, and leave out anharmonicity and thermal expansion.", "An instability between the calculated wavevectors could be missed, as could a weak one to a uniform strain.", "The Debye temperature is that of a Debye spectrum with the same mean frequency, and can lie far from the usual one, which rests on the sound waves.", "The vibrations are calculated without spin–orbit coupling, which can shift them with such heavy atoms.", "The remaining notes are on the crystal's structure and ground state.", "The gap in r²SCAN is typically 20 to 30% too narrow, by our tests."], "structure": {"cell": {"a": 5.469, "c": 12.496}, "sites": [["Rb", "2a", 0, 0, 0], ["Pb", "2c", "1/3", "2/3", 0.25], ["I", "2d", "1/3", "2/3", 0.75], ["O", "12i", 0.039, 0.3994, 0.8387]], "relaxed_in": "r²SCAN", "starting_structure": "a calculated one from the Materials Project"}, "values": {"has_imaginary_modes": false, "highest_frequency_cm-1": 686, "optical_frequencies_at_gamma_cm-1": [29, 29, 48, 66, 66, 73, 73, 88, 94, 100, 115, 160, 160, 160, 160, 218, 218, 226, 226, 226, 226, 267, 269, 312, 312, 313, 313, 425, 425, 426, 426, 495, 495, 496, 496, 521, 534, 563, 564, 572, 572, 573, 573, 630, 634, 634, 634, 634, 663, 673, 674], "highest_longitudinal_frequency_at_gamma_cm-1": 686, "frequencies_at_zone_boundary_cm-1": {"A": [20, 20, 20, 20, 33, 33, 70, 70, 70, 70, 92, 92, 119, 119, 159, 159, 161, 161, 218, 218, 226, 226, 226, 226, 268, 268, 312, 312, 312, 312, 426, 426, 426, 426, 495, 495, 496, 496, 534, 534, 563, 563, 572, 572, 573, 573, 634, 634, 634, 634, 664, 664, 673, 673], "M": [37, 38, 39, 54, 65, 68, 72, 72, 82, 86, 91, 96, 142, 143, 166, 168, 172, 173, 193, 194, 196, 196, 225, 226, 249, 249, 326, 328, 343, 344, 431, 433, 441, 442, 490, 490, 519, 520, 560, 560, 571, 572, 575, 583, 589, 594, 612, 615, 635, 639, 672, 674, 678, 681], "L": [39, 39, 47, 47, 62, 62, 77, 77, 82, 82, 94, 94, 143, 143, 167, 167, 172, 172, 194, 194, 196, 196, 226, 226, 249, 249, 327, 327, 343, 343, 432, 432, 442, 442, 490, 490, 520, 520, 560, 560, 571, 571, 578, 578, 592, 592, 614, 614, 637, 637, 673, 673, 679, 679]}, "dispersion_cm-1": {"(ζ, 0, 0)": {"ζ = 0": [0, 0, 0, 29, 29, 48, 66, 66, 73, 77, 88, 94, 100, 115, 160, 160, 160, 169, 218, 218, 226, 226, 226, 246, 267, 269, 312, 312, 313, 333, 425, 426, 426, 428, 495, 495, 496, 521, 534, 563, 564, 572, 572, 572, 573, 578, 630, 634, 634, 634, 663, 673, 674, 686], "ζ = 1/4*": [28, 32, 35, 42, 65, 66, 71, 74, 80, 89, 89, 92, 97, 107, 164, 166, 170, 172, 205, 206, 221, 225, 227, 228, 258, 260, 319, 320, 334, 339, 429, 430, 434, 435, 491, 492, 520, 528, 538, 563, 568, 572, 573, 579, 580, 582, 621, 634, 635, 644, 654, 674, 674, 685], "ζ = 1/2": [37, 38, 39, 54, 65, 68, 72, 72, 82, 86, 91, 96, 142, 143, 166, 168, 172, 173, 193, 194, 196, 196, 225, 226, 249, 249, 326, 328, 343, 344, 431, 433, 441, 442, 490, 490, 519, 520, 560, 560, 571, 572, 575, 583, 589, 594, 612, 615, 635, 639, 672, 674, 678, 681]}, "(ζ, ζ, 0)": {"ζ = 0": [0, 0, 0, 29, 29, 48, 66, 66, 73, 77, 88, 94, 100, 115, 160, 160, 160, 169, 218, 218, 226, 226, 226, 246, 267, 269, 312, 312, 313, 333, 425, 426, 426, 428, 495, 495, 496, 521, 534, 563, 564, 572, 572, 572, 573, 578, 630, 634, 634, 634, 663, 673, 674, 686], "ζ = 1/3*": [42, 42, 68, 68, 70, 70, 81, 81, 81, 82, 93, 94, 141, 141, 156, 156, 166, 169, 197, 197, 200, 200, 225, 225, 250, 250, 320, 320, 348, 349, 432, 435, 444, 444, 492, 494, 518, 518, 559, 559, 571, 571, 580, 592, 594, 594, 608, 608, 639, 645, 672, 672, 674, 674], "ζ = 1/2": [37, 38, 39, 54, 65, 68, 72, 72, 82, 86, 91, 96, 142, 143, 166, 168, 172, 173, 193, 194, 196, 196, 225, 226, 249, 249, 326, 328, 343, 344, 431, 433, 441, 442, 490, 490, 519, 520, 560, 560, 571, 572, 575, 583, 589, 594, 612, 615, 635, 639, 672, 674, 678, 681]}, "(0, 0, ζ)": {"ζ = 0": [0, 0, 0, 29, 29, 48, 66, 66, 73, 73, 92, 94, 115, 122, 160, 160, 160, 160, 218, 218, 226, 226, 226, 226, 267, 269, 312, 312, 313, 313, 425, 425, 426, 426, 495, 495, 496, 496, 534, 535, 563, 564, 572, 572, 573, 573, 634, 634, 634, 634, 663, 664, 673, 674], "ζ = 1/4*": [10, 10, 18, 27, 27, 44, 67, 68, 72, 72, 92, 94, 116, 121, 159, 160, 161, 161, 218, 218, 226, 226, 226, 226, 267, 269, 312, 312, 312, 313, 425, 425, 426, 426, 495, 495, 496, 496, 534, 534, 563, 564, 572, 573, 573, 574, 634, 634, 634, 634, 663, 664, 673, 673], "ζ = 1/2": [20, 20, 20, 20, 33, 33, 70, 70, 70, 70, 92, 92, 119, 119, 159, 159, 161, 161, 218, 218, 226, 226, 226, 226, 268, 268, 312, 312, 312, 312, 426, 426, 426, 426, 495, 495, 496, 496, 534, 534, 563, 563, 572, 572, 573, 573, 634, 634, 634, 634, 664, 664, 673, 673]}}, "density_of_states": {"bin_width_cm-1": 40, "percent_of_modes": [4, 12, 8, 2, 10, 8, 4, 1, 6, 0, 6, 2, 5, 5, 12, 7, 8, 1]}, "mean_frequency_cm-1": 340, "mean_frequency_by_element_cm-1": {"Rb": 78, "Pb": 131, "I": 255, "O": 433}, "debye_temperature_of_the_mean_frequency_K": 652, "widest_gap_cm-1": 76, "branch_groups": [{"branches": 14, "range_cm-1": [0, 143], "kinetic_energy_percent": {"Rb": 42, "Pb": 28, "I": 16, "O": 13}}, {"branches": 4, "range_cm-1": [156, 174], "kinetic_energy_percent": {"O": 81, "Pb": 13}}, {"branches": 8, "range_cm-1": [193, 269], "kinetic_energy_percent": {"O": 65, "I": 19, "Pb": 15}}, {"branches": 4, "range_cm-1": [312, 349], "kinetic_energy_percent": {"O": 85, "I": 13}}, {"branches": 4, "range_cm-1": [425, 444], "kinetic_energy_percent": {"O": 91}}, {"branches": 12, "range_cm-1": [490, 595], "kinetic_energy_percent": {"O": 94}}, {"branches": 8, "range_cm-1": [607, 686], "kinetic_energy_percent": {"O": 92}}], "zero_point_energy_meV_per_atom": 63.3, "vibrational_free_energy_meV_per_atom": {"50 K": 63, "100 K": 60, "200 K": 46, "298 K": 26, "600 K": -74, "1000 K": -262}, "vibrational_entropy_J_per_K_mol_atoms": {"50 K": 3.4, "100 K": 8.3, "200 K": 16.8, "298 K": 23.8, "600 K": 38.8, "1000 K": 50.9}, "isochoric_heat_capacity_J_per_K_mol_atoms": {"50 K": 5.1, "100 K": 9.3, "200 K": 15.5, "298 K": 19.2, "600 K": 23.2, "1000 K": 24.3}, "isochoric_specific_heat_at_298_K_J_per_g_K": 0.335, "mean_on_site_force_constant_N_per_m": {"Rb": 34, "Pb": 349, "I": 782, "O": 209}, "rms_displacement_along_one_axis_at_298_K_Å": {"Rb": 0.138, "Pb": 0.102, "I": 0.093, "O": 0.118}, "rms_displacement_along_one_axis_at_0_K_Å": {"Rb": 0.053, "Pb": 0.033, "I": 0.034, "O": 0.061}, "rms_displacement_by_axis_at_298_K_Å": {"Rb": {"c": 0.116, "perpendicular to c": 0.148}, "Pb": {"c": 0.131, "perpendicular to c": 0.083}, "I": {"c": 0.114, "perpendicular to c": 0.081}, "O": {"c": 0.131, "perpendicular to c": 0.111}}}, "ground_state": {"method": "r²SCAN", "program": "dft", "energy_above_hull_meV_per_atom": 33, "magnetic_order": "none"}, "notes_on_the_results": {"notes": ["For the interpolation, each force constant, apart from the dipoles' part, which is summed by Ewald's method, is shared among its pair's periodic images, with weights that fall as the seventh power of their distance, and the shares are then adjusted to meet Born and Huang's conditions of rotational invariance and zero stress. That leaves the modes at the superlattice's own wavevectors as they were calculated.", "Calculated apart, the lowest mode is 18 cm⁻¹ at q = (1/6, 0, 0), where the interpolation gives 19. Wavevectors q are in the reciprocal axes of the conventional cell.", "The zone's boundary is listed only where a wave doubles the cell. The softest mode there has 44% of its kinetic energy on Pb, 26% on I, 20% on O and 10% on Rb, and moves the atoms mostly perpendicular to c.", "The dispersion's lines are in the reciprocal axes of the conventional cell, and run from Γ up to the wave that doubles the primitive cell. A point with * is interpolated, which is least sure for the lowest branches, and can make a real mode imaginary, or an imaginary one real. At ζ = 0 the longitudinal modes have their shift for that direction."]}, "run_times": {"this_property": ["r²SCAN single point, 2 runs (18 atoms): 26 s (108 k-points) and 41 s (144 k-points) on 4 vCPUs (AMD EPYC).", "r²SCAN single point, 61 runs: from 17 s (18 atoms, 144 k-points) to 1.9 min (108 atoms, 18 k-points) on 16 vCPUs (AMD EPYC), summing to 53 min.", "r²SCAN DFPT permittivity and Born charges with their ground state (18 atoms, 75 k-points, further k-points of its own for the field's response): 21 s on 16 vCPUs (AMD EPYC).", "phonopy, phonon spectrum and thermal properties from given force constants (18 atoms): 5 s on 4 vCPUs (Intel Xeon).", "phonopy, phonon spectrum and thermal properties from given force constants (18 atoms): 31 s on 1 vCPU (Intel Xeon).", "phonopy, phonon density of states from given force constants (18 atoms): 8 s on 1 vCPU (Intel Xeon).", "phonopy, phonon dispersion from given force constants (18 atoms): 1 s on 1 vCPU (Intel Xeon).", "Together these used 14 vCPU-hours."]}}